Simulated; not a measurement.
{"formula": "BaSr2In4", "space_group": "Immm", "property": "relaxed structure and formation energy", "method": {"name": "r²SCAN", "program": "dft", "known_error": "On alloys and other crystals with few anions or none in our tests, it missed measured formation enthalpies by 0.05 eV per atom and volumes by 1.5% on average. Its competing phases and elements may have used any of our builds. Put on one zero, their energies agreed within 0.13 meV per atom in nine of ten, but about one magnetic run in fifty ended in another state."}, "notes": ["The hull is built from a list of measured and predicted phases of these elements, in the same method. Most of those were relaxed by a learned potential and then loosely by DFT, which in a few left the potential's cell as it was.", "The states at the Fermi level are averaged over about 0.1 eV.", "A label such as In1 counts that element's sites, in the structure's order.", "The formation energy is relative to bcc Ba, fcc Sr (ferromagnetic in r²SCAN, unlike the real metal; the moments lower that metal by about 8 meV per Sr atom) and tetragonal In.", "Our list of phases has no other structure of this formula, so none was compared."], "values": {"formation_energy_eV_per_atom": -0.565, "energy_above_hull_meV_per_atom": 38, "cohesive_energy_eV_per_atom": 2.74, "band_gap_eV": 0.0, "states_at_fermi_level_per_eV_per_atom": 0.49, "unenhanced_sommerfeld_coefficient_mJ_per_K2_per_mol_of_atoms": 1.15, "density_g_per_cm3": 5.24, "volume_Å3_per_atom": 34.95, "magnetic_order": "none", "dimensions_of_bonding": 3, "is_polar": false, "nearest_neighbours_Å": {"In–In": 2.98, "Sr–In": 3.47, "Ba–In": 3.67}, "neighbours": {"Ba": "12 In (8 at 3.67 and 4 at 3.87 Å)", "Sr": "7 In (2 at 3.47, 4 at 3.50 and 1 at 3.62 Å) and 4 Sr at 4.26 Å", "In1": "3 In (1 at 2.98 and 2 at 3.01 Å), 2 Sr at 3.47 Å and 4 Ba at 3.67 Å", "In2": "2 In at 3.01 Å (113° apart), 5 Sr (4 at 3.50 and 1 at 3.62 Å) and 2 Ba at 3.87 Å"}, "lowest_mixture_of_other_formulas": [{"formula": "SrIn", "space_group": "Fdd2", "share_of_atoms": 0.571, "formation_energy_eV_per_atom": -0.564, "structure_is_from": "the Materials Project"}, {"formula": "BaIn2", "space_group": "Imma", "share_of_atoms": 0.429, "formation_energy_eV_per_atom": -0.655, "structure_is_from": "the Materials Project"}], "energy_above_that_mixture_meV_per_atom": 38}, "structure": {"cell": {"a": 4.471, "b": 5.011, "c": 21.838}, "sites": [["Ba", "2a", 0, 0, 0], ["Sr", "4j", 0.5, 0, 0.3102], ["In", "4i", 0, 0, 0.4318], ["In", "4j", 0.5, 0, 0.1445]], "relaxed_in": "r²SCAN", "before_relaxation": {"source": "a calculated one from the Alexandria database", "space_group": "Immm", "cell": {"a": 4.253, "b": 5.152, "c": 22.255}, "sites": [["Ba", "2a", 0, 0, 0], ["Sr", "4j", 0.5, 0, 0.3081], ["In", "4i", 0, 0, 0.431], ["In", "4j", 0.5, 0, 0.1454]]}}, "notes_on_the_results": {"notes": ["DFT reaches this structure both by itself and after a learned potential has taken the relaxation's first steps. No distortion of lower symmetry was looked for, except any that an order of spins or orbitals brings, so the crystal may be unstable against one.", "No moments survive from a start with parallel spins."]}, "run_times": {"relaxation_and_ground_state": ["The learned potential PET-MAD, first guess at the structure, which DFT may not use (7 atoms): 10 s on 4 vCPUs (AMD EPYC).", "r²SCAN single point, 5 runs (7 atoms): from 9 s (128 k-points, light settings) to 19 s (400 k-points) on 4 vCPUs (AMD EPYC), summing to 72 s.", "r²SCAN relaxation, 2 runs (7 atoms, 160 k-points): 7 s (2 steps) and 10 s (8 steps) on 16 vCPUs (AMD EPYC).", "r²SCAN relaxation, 2 runs (7 atoms, 64 k-points): 12 s (2 steps) and 21 s (8 steps) on 4 vCPUs (AMD EPYC).", "r²SCAN single point with band energies (7 atoms, 200 k-points, bands at 204 k-points): 14 s on 16 vCPUs (AMD EPYC).", "Together these used 16 vCPU-minutes."]}}